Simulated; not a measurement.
{"formula": "LaPd2Ge3", "space_group": "I4/mmm", "property": "relaxed structure and formation energy", "method": {"name": "r²SCAN", "program": "dft", "known_error": "On alloys and other crystals with few anions or none in our tests, it missed measured formation enthalpies by 0.05 eV per atom and volumes by 1.5% on average. Its competing phases and elements may have used any of our builds. Put on one zero, their energies agreed within 0.13 meV per atom in nine of ten, but about one magnetic run in fifty ended in another state."}, "notes": ["A learned potential took the relaxation's first steps, and DFT finished it. No distortion of lower symmetry was looked for, except any that an order of spins or orbitals brings, so the crystal may be unstable against one.", "The hull is built from a list of measured and predicted phases of these elements, in the same method. Most of those were relaxed by a learned potential and then loosely by DFT, which in a few left the potential's cell as it was.", "In our tests the cohesive energies of 22 transition metals missed by 0.4 eV per atom on average, and a compound carries its elements' errors in proportion.", "The states at the Fermi level are averaged over about 0.1 eV.", "A label such as Pd1 counts that element's sites, in the structure's order.", "The formation energy is relative to double hcp La, fcc Pd (ferromagnetic in r²SCAN, unlike the real metal; the moments lower that metal by about 10 meV per Pd atom) and diamond Ge.", "Our list of phases has no other structure of this formula, so none was compared."], "values": {"formation_energy_eV_per_atom": -0.69, "energy_above_hull_meV_per_atom": 64, "cohesive_energy_eV_per_atom": 4.65, "band_gap_eV": 0.0, "states_at_fermi_level_per_eV_per_atom": 0.47, "unenhanced_sommerfeld_coefficient_mJ_per_K2_per_mol_of_atoms": 1.1, "density_g_per_cm3": 7.98, "volume_Å3_per_atom": 19.75, "magnetic_order": "none", "dimensions_of_bonding": 3, "is_polar": false, "nearest_neighbours_Å": {"Ge–Ge": 2.46, "Pd–Ge": 2.5, "La–Ge": 3.28}, "neighbours": {"La": "8 Ge (4 at 3.28 and 4 at 3.36 Å) and 8 Pd at 3.33 Å [1 more Ge at 3.88 Å]", "Pd1": "4 Ge at 2.54 Å, 4 Pd at 3.06 Å and 4 La at 3.33 Å", "Pd2": "5 Ge (4 at 2.50 and 1 at 2.52 Å) and 4 La at 3.33 Å", "Ge1": "5 Pd (1 at 2.52 and 4 at 2.54 Å) and 4 La at 3.28 Å [1 more La at 3.88 Å]", "Ge2": "1 Ge at 2.46 Å, 2 Pd at 2.50 Å and 2 La at 3.36 Å [4 more Ge at 3.06 Å]"}, "lowest_mixture_of_other_formulas": [{"formula": "La2Pd3Ge5", "space_group": "Ibam", "share_of_atoms": 0.833, "formation_energy_eV_per_atom": -0.821, "structure_is_by_analogy": true}, {"formula": "PdGe", "space_group": "Pnma", "share_of_atoms": 0.167, "formation_energy_eV_per_atom": -0.418, "structure_is_from": "the Materials Project"}], "energy_above_that_mixture_meV_per_atom": 64}, "structure": {"cell": {"a": 4.322, "c": 25.375}, "sites": [["La", "4e", 0, 0, 0.15], ["Pd", "4d", 0, 0.5, 0.25], ["Pd", "4e", 0, 0, 0.4023], ["Ge", "4e", 0, 0, 0.3028], ["Ge", "8g", 0, 0.5, 0.0484]], "relaxed_in": "r²SCAN", "before_relaxation": {"source": "a calculated one from the Alexandria database", "space_group": "I4/mmm", "cell": {"a": 4.349, "c": 25.548}, "sites": [["La", "4e", 0, 0, 0.1501], ["Pd", "4d", 0, 0.5, 0.25], ["Pd", "4e", 0, 0, 0.401], ["Ge", "4e", 0, 0, 0.3025], ["Ge", "8g", 0, 0.5, 0.0488]]}}, "notes_on_the_results": {"notes": ["No lower state came from starting with parallel or opposed spins."]}, "run_times": {"relaxation_and_ground_state": ["The learned potential PET-MAD, first guess at the structure, which DFT may not use (12 atoms): 9 s on 4 vCPUs (Intel Xeon).", "r²SCAN single point, 8 runs (12 atoms): from 8 s (128 k-points, light settings) to 23 s (128 k-points, spin-polarised, light settings) on 4 vCPUs (Intel Xeon), summing to 1.9 min.", "r²SCAN single point, 3 runs (24 atoms, spin-polarised, light settings): from 8 s (64 k-points) to 21 s (100 k-points) on 16 vCPUs (AMD EPYC), summing to 39 s.", "r²SCAN relaxation (12 atoms, 144 k-points, 5 steps): 9 s on 16 vCPUs (Intel Xeon).", "r²SCAN single point with band energies (12 atoms, 243 k-points, bands at 127 k-points): 50 s on 16 vCPUs (Intel Xeon).", "Together these used 34 vCPU-minutes."]}}